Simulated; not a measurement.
{"material": "amorphous SiO₂/largely crystalline HfO₂ with an oxide layer of 75% In and 25% Ti", "family": "dipole layers between amorphous silica and largely crystalline hafnia", "design": {"dopant": "In", "codopant": "Ti", "share": 25}, "added_cations_1e14_per_cm2": {"In": 5.44, "Ti": 1.81}, "method": "Learned potentials made this structure. NEP89 quenched the two films, and PET-MAD relaxed them, and then, with every mass set to 25 u, melted the middle of the stack at 5000 K, held it at 3200 K for 4.5 ps, cooled it to 1400 K in 9 ps and then to 100 K, and relaxed it. r²SCAN at 500 eV (PAW, Γ point, dipole correction) then relaxed it for up to 12 steps, towards 0.12 eV/Å. Atoms tagged 0 stayed where the potentials put them, and those tagged 2 moved as one body. The undoped stacks' and crystalline oxides' values were calculated beforehand in the DFT code, with the same PAW files. A threshold shift is the vacuum step of a blank, which is the same stack with a layer of HfO₂, less this stack's.", "check_against_measurements": "This method missed its check: for six elements, differences between mean shifts were 0.32 V off, where 0.25 was allowed and predicting no change gives 0.44. That supports a large change's direction, and not its size. The other quantities are unchecked. No measured shift was compared for In. Measured with Ti alone, in other stacks: about +0.25 V for 1 nm of its oxide (Maeng et al., Applied Physics Letters 96, 082905, 2010).", "limits": "There is no silicon channel, gate metal or fixed charge, and the layer was put at the interface by hand. The potentials have no explicit long-range electrostatics. PET-MAD's energies favour large dipoles more than r²SCAN's do, so it probably exaggerates differences between layers. The slab's free faces can set its gap. The melt's height is fixed by an assumed volume for each oxide, which the added thickness mostly repeats.", "note": "This is one small glass. Its step scatters from glass to glass by 0.6 to 1.2 V, depending on the layer, so only the mean of many is a prediction. A state's shares are as the DFT code divides it among the atoms, and another division would give other shares.", "zero_of_the_shifts": "The blank only adds HfO₂ to HfO₂, which should shift nothing, yet its vacuum step lies 0.26 ± 0.05 V from that of the stack with no layer, for an unknown cause. So the zero of these shifts is unsure by about that much, and those from the blank were mostly more negative than the measured ones. This layer's mean shift is negative from the blank and positive from the stack with no layer, so the calculation doesn't show which way it moves a threshold.", "threshold_shift_of_all_cells_V": {"mean": -0.043, "standard_error": 0.065, "cells": 127, "mean_from_the_stack_with_no_layer": 0.22}, "r2SCAN": {"vacuum_step_hafnia_less_silica_eV": -1.046, "slab_gap_eV": 2.494, "highest_filled_state_shares": {"Si": 0.0, "O": 0.95, "Hf": 0.04, "Ti": 0.0, "In": 0.02}, "lowest_empty_state_shares": {"Si": 0.54, "O": 0.44, "Hf": 0.0, "Ti": 0.0, "In": 0.01}, "threshold_shift_V": -0.482, "largest_force_left_eV_per_angstrom": 0.075, "dopants": {"In": {"effective_coordination_number": 4.8, "oxygen_bond_angstrom": 2.111, "share_of_its_oxygens_on_Si": 0.31, "share_of_its_oxygens_on_Hf": 0.65}, "Ti": {"effective_coordination_number": 4.94, "oxygen_bond_angstrom": 1.915, "share_of_its_oxygens_on_Si": 0.33, "share_of_its_oxygens_on_Hf": 0.56}}, "Si_O_Si_bridges": 41, "oxygens_on_one_Si": 13, "O_O_bonds": 0}, "structure_from_the_learned_potentials": {"cell_angstrom": [10.5, 10.5, 29.0], "elements": "Si O O O O O O O O O Si O Si O O Si Si Si O O O O Si O O O O O Si O O Si O O O Si Si O O O O O O O O Si O Si O O Si Si Si O Si Si Si Si O O Si O O Si O O O Si O O Si O O O Hf Hf Hf O O Hf Hf O O O O Hf O O O Hf O O Hf O O O Hf O O Hf Hf Hf O Hf O O O O Hf O Hf O O O Hf Hf O O O O Hf O Hf O Hf O O O O Hf O O O O O O O Hf O O O O Hf Hf Ti O In In In O O In O Ti O In O O In O O O O O O", "tags": "101111111000101100001001001001001111110001001000101111111000110011000111211211111111222211121212121221211221222221112122212122121222112111211222111111111111111111111", "positions_angstrom": [[8.932, 0.217, 12.679], [1.604, 3.578, 8.633], [8.812, 1.748, 9.536], [1.676, 2.649, 10.932], [6.772, 7.776, 11.537], [7.691, 10.224, 11.718], [5.857, 9.368, 13.353], [5.055, 5.098, 10.761], [5.15, 9.614, 10.708], [5.848, 6.997, 8.996], [1.526, 3.075, 7.1], [8.261, 9.441, 5.369], [9.017, 2.557, 10.885], [1.726, 1.472, 7.035], [9.402, 7.554, 11.858], [0.026, 8.049, 12.867], [8.939, 3.014, 6.015], [4.393, 4.19, 7.042], [9.164, 0.213, 7.492], [5.529, 4.785, 5.984], [3.868, 1.268, 10.499], [5.599, 0.946, 6.198], [9.341, 0.075, 5.874], [10.139, 9.665, 13.098], [7.541, 5.536, 7.553], [2.897, 3.779, 6.436], [4.919, 5.542, 16.395], [0.413, 10.182, 5.612], [8.28, 0.438, 8.812], [1.461, 7.576, 12.21], [4.138, 5.215, 8.275], [7.196, 8.347, 6.001], [9.976, 3.79, 10.468], [6.749, 4.58, 17.892], [9.854, 9.892, 9.68], [2.786, 3.556, 13.889], [0.876, 9.316, 9.363], [5.332, 6.7, 14.11], [1.435, 9.415, 7.852], [3.192, 10.084, 5.964], [8.231, 4.339, 5.312], [9.68, 1.512, 12.009], [5.116, 2.912, 7.738], [6.744, 0.899, 8.527], [8.313, 6.616, 9.781], [7.1, 5.345, 5.994], [7.702, 2.66, 7.039], [7.386, 6.855, 8.497], [2.363, 9.812, 10.06], [7.171, 6.848, 5.313], [1.073, 3.883, 10.138], [4.611, 6.081, 9.58], [2.86, 1.849, 11.645], [7.771, 5.57, 12.348], [3.935, 10.277, 9.795], [8.073, 6.804, 11.38], [6.299, 9.292, 11.804], [1.708, 10.411, 6.596], [7.702, 8.119, 7.531], [9.097, 1.572, 5.223], [4.125, 6.138, 15.101], [7.631, 2.975, 11.573], [4.488, 10.1, 8.193], [6.295, 1.896, 7.336], [0.86, 7.722, 9.703], [2.143, 0.866, 12.711], [5.653, 8.899, 6.019], [4.717, 10.113, 6.584], [10.487, 3.394, 6.526], [1.513, 5.34, 10.681], [1.844, 6.927, 10.7], [3.399, 7.039, 10.189], [4.796, 5.893, 23.776], [4.08, 7.668, 18.093], [5.314, 6.068, 18.376], [6.235, 9.396, 22.25], [8.658, 0.337, 16.206], [3.76, 10.418, 17.714], [9.065, 9.393, 19.888], [7.787, 0.536, 19.581], [2.714, 7.704, 19.671], [9.42, 7.589, 18.097], [3.772, 2.375, 19.469], [6.459, 5.87, 20.133], [2.355, 5.895, 23.725], [0.985, 2.395, 22.245], [10.047, 9.395, 23.776], [5.12, 0.646, 21.959], [10.004, 9.4, 16.485], [1.408, 1.033, 14.559], [8.326, 0.892, 14.087], [10.369, 7.645, 21.962], [3.007, 8.841, 16.56], [5.122, 7.644, 21.963], [2.037, 9.904, 15.256], [10.371, 4.146, 21.96], [0.082, 9.497, 18.528], [2.355, 2.396, 23.718], [7.637, 6.815, 15.607], [8.901, 4.144, 23.353], [6.238, 2.395, 22.255], [7.74, 4.218, 19.613], [10.047, 5.895, 23.776], [7.972, 7.652, 19.696], [1.381, 0.547, 18.162], [5.121, 4.144, 21.962], [2.396, 0.643, 21.763], [9.342, 0.848, 18.251], [0.986, 5.896, 22.25], [2.355, 9.399, 23.723], [3.648, 4.143, 23.351], [7.606, 2.398, 23.732], [7.649, 4.141, 21.769], [8.811, 4.033, 15.03], [2.608, 3.925, 19.687], [10.449, 5.625, 18.482], [7.648, 0.65, 21.769], [1.274, 9.31, 20.161], [7.648, 7.645, 21.768], [4.796, 9.394, 23.774], [3.649, 0.643, 23.348], [9.392, 3.839, 18.491], [6.235, 5.894, 22.252], [7.005, 2.365, 20.003], [3.65, 7.643, 23.352], [7.605, 9.398, 23.723], [6.558, 9.46, 20.086], [2.398, 4.147, 21.764], [3.821, 9.36, 20.051], [8.9, 7.644, 23.352], [10.049, 2.394, 23.773], [10.369, 0.644, 21.958], [6.667, 7.601, 18.194], [6.162, 3.825, 14.208], [4.796, 2.392, 23.777], [1.193, 2.424, 20.12], [3.752, 5.658, 19.573], [2.844, 0.581, 19.564], [7.606, 5.896, 23.725], [7.075, 0.209, 17.633], [8.983, 5.879, 19.895], [2.398, 7.645, 21.768], [0.986, 9.395, 22.248], [8.901, 0.644, 23.353], [6.299, 8.316, 14.809], [1.605, 8.147, 17.937], [6.99, 4.852, 15.838], [0.336, 2.354, 17.941], [0.005, 5.166, 14.631], [3.568, 4.925, 14.191], [3.604, 2.993, 12.584], [5.744, 5.102, 12.61], [7.925, 9.132, 15.322], [9.222, 7.653, 16.101], [1.222, 6.024, 20.022], [5.459, 9.408, 18.236], [1.204, 3.911, 13.63], [2.722, 2.418, 15.046], [7.914, 2.935, 13.561], [1.461, 4.177, 18.015], [10.29, 7.307, 14.314], [5.123, 8.831, 15.979], [10.244, 6.024, 16.467], [2.958, 7.138, 15.459], [10.33, 1.582, 15.844]]}, "structure_after_r2SCAN": {"cell_angstrom": [10.5, 10.5, 29.0], "elements": "Si O O O O O O O O O Si O Si O O Si Si Si O O O O Si O O O O O Si O O Si O O O Si Si O O O O O O O O Si O Si O O Si Si Si O Si Si Si Si O O Si O O Si O O O Si O O Si O O O Hf Hf Hf O O Hf Hf O O O O Hf O O O Hf O O Hf O O O Hf O O Hf Hf Hf O Hf O O O O Hf O Hf O O O Hf Hf O O O O Hf O Hf O Hf O O O O Hf O O O O O O O Hf O O O O Hf Hf Ti O In In In O O In O Ti O In O O In O O O O O O", "tags": "101111111000101100001001001001001111110001001000101111111000110011000111211211111111222211121212121221211221222221112122212122121222112111211222111111111111111111111", "positions_angstrom": [[9.076, 0.181, 12.566], [1.604, 3.578, 8.633], [8.828, 1.771, 9.482], [1.775, 2.686, 10.938], [6.902, 7.786, 11.437], [7.814, 10.223, 11.606], [6.094, 9.328, 13.324], [5.129, 5.054, 10.728], [5.212, 9.624, 10.72], [5.848, 6.997, 8.996], [1.526, 3.075, 7.1], [8.261, 9.441, 5.369], [9.037, 2.589, 10.818], [1.726, 1.472, 7.035], [9.522, 7.577, 11.794], [0.172, 8.052, 12.778], [8.939, 3.014, 6.015], [4.393, 4.19, 7.042], [9.164, 0.213, 7.492], [5.529, 4.785, 5.984], [3.936, 1.279, 10.368], [5.599, 0.946, 6.198], [9.341, 0.075, 5.874], [10.32, 9.672, 12.972], [7.541, 5.536, 7.553], [2.897, 3.779, 6.436], [5.291, 5.441, 16.303], [0.413, 10.182, 5.612], [8.28, 0.438, 8.812], [1.605, 7.598, 12.14], [4.138, 5.215, 8.275], [7.196, 8.347, 6.001], [10.03, 3.8, 10.45], [7.179, 4.469, 17.766], [9.946, 9.935, 9.716], [3.064, 3.515, 13.797], [0.929, 9.316, 9.373], [5.699, 6.592, 14.014], [1.435, 9.415, 7.852], [3.192, 10.084, 5.964], [8.231, 4.339, 5.312], [9.732, 1.55, 11.938], [5.116, 2.912, 7.738], [6.744, 0.899, 8.527], [8.39, 6.613, 9.718], [7.1, 5.345, 5.994], [7.702, 2.66, 7.039], [7.386, 6.855, 8.497], [2.423, 9.784, 10.065], [7.171, 6.848, 5.313], [1.126, 3.893, 10.141], [4.653, 6.046, 9.578], [2.991, 1.858, 11.554], [7.945, 5.569, 12.277], [3.988, 10.251, 9.784], [8.198, 6.812, 11.319], [6.418, 9.284, 11.751], [1.708, 10.411, 6.596], [7.702, 8.119, 7.531], [9.097, 1.572, 5.223], [4.5, 6.039, 15.005], [7.669, 3.001, 11.548], [4.488, 10.1, 8.193], [6.295, 1.896, 7.336], [0.92, 7.71, 9.662], [2.311, 0.84, 12.605], [5.653, 8.899, 6.019], [4.717, 10.113, 6.584], [10.487, 3.394, 6.526], [1.564, 5.352, 10.654], [1.923, 6.928, 10.647], [3.47, 7.03, 10.163], [5.323, 5.786, 23.637], [4.506, 7.555, 17.967], [5.769, 5.972, 18.256], [6.762, 9.289, 22.11], [8.991, 0.236, 16.101], [4.184, 10.318, 17.566], [9.532, 9.297, 19.765], [8.252, 0.438, 19.465], [3.166, 7.601, 19.532], [9.856, 7.507, 17.982], [4.239, 2.268, 19.292], [6.95, 5.774, 19.993], [2.881, 5.788, 23.586], [1.511, 2.288, 22.105], [10.574, 9.287, 23.637], [5.647, 0.538, 21.819], [10.365, 9.319, 16.366], [1.724, 0.926, 14.49], [8.505, 0.786, 14.014], [10.896, 7.538, 21.822], [3.416, 8.746, 16.433], [5.648, 7.537, 21.824], [2.431, 9.807, 15.129], [10.897, 4.038, 21.821], [0.522, 9.407, 18.392], [2.881, 2.288, 23.578], [7.984, 6.716, 15.508], [9.427, 4.036, 23.214], [6.764, 2.287, 22.115], [8.212, 4.12, 19.466], [10.574, 5.787, 23.637], [8.436, 7.55, 19.558], [1.806, 0.462, 17.987], [5.647, 4.036, 21.823], [2.923, 0.535, 21.623], [9.773, 0.77, 18.136], [1.512, 5.788, 22.111], [2.881, 9.291, 23.584], [4.175, 4.035, 23.211], [8.132, 2.29, 23.593], [8.175, 4.033, 21.63], [9.147, 3.98, 14.87], [3.089, 3.816, 19.537], [10.922, 5.544, 18.34], [8.175, 0.543, 21.63], [1.754, 9.233, 20.009], [8.174, 7.537, 21.629], [5.322, 9.287, 23.634], [4.175, 0.536, 23.209], [9.856, 3.752, 18.343], [6.761, 5.786, 22.113], [7.48, 2.269, 19.884], [4.176, 7.536, 23.212], [8.132, 9.291, 23.584], [7.039, 9.352, 19.962], [2.925, 4.039, 21.624], [4.294, 9.271, 19.891], [9.426, 7.537, 23.213], [10.575, 2.286, 23.634], [10.896, 0.537, 21.819], [7.104, 7.515, 18.072], [6.448, 3.681, 14.155], [5.322, 2.285, 23.637], [1.691, 2.303, 19.97], [4.23, 5.542, 19.454], [3.284, 0.492, 19.402], [8.132, 5.788, 23.586], [7.48, 0.111, 17.529], [9.464, 5.777, 19.746], [2.924, 7.537, 21.628], [1.512, 9.288, 22.109], [9.427, 0.537, 23.213], [6.654, 8.197, 14.69], [2.025, 8.039, 17.806], [7.335, 4.762, 15.709], [0.767, 2.268, 17.785], [0.301, 5.149, 14.493], [3.947, 4.82, 14.097], [3.838, 2.93, 12.474], [5.989, 4.866, 12.501], [8.28, 9.025, 15.224], [9.555, 7.583, 16.012], [1.706, 5.929, 19.878], [5.873, 9.304, 18.148], [1.529, 3.96, 13.49], [2.973, 2.376, 14.951], [8.189, 2.806, 13.516], [1.918, 4.085, 17.876], [10.514, 7.289, 14.213], [5.517, 8.694, 15.89], [10.638, 5.96, 16.339], [3.326, 7.037, 15.353], [10.631, 1.485, 15.686]]}, "run_times": ["melt and quench of 2 cells with the learned potential PET-MAD, 64 runs (165 atoms): 2,012 to 5,506 s each on 4 vCPUs (AMD EPYC, Intel Xeon).", "r²SCAN relaxation, 127 runs (165 atoms): 102 to 1,129 s each on 16 vCPUs (AMD EPYC, Intel Xeon).", "HSE06 single point, 4 runs (165 atoms): 474 to 1,427 s each on 16 vCPUs (AMD EPYC, Intel Xeon)."]}